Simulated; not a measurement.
{"formula": "Cd3SiO5", "space_group": "P4/nmm", "property": "point defect", "of": {"defect": "Cl on O's site", "site": ["O", "2c", 0.25, 0.25, 0.8938]}, "method": {"name": "r²SCAN supercell at one k-point, searched from several starting structures in PBEsol, relaxed in VASP, given its energies by single points in our DFT code, corrected for its size, and set against HSE06's band edges", "program": "VASP 6.6.1 for the supercells' structures, with our DFT code for their energies, our DFT code for the band edges and the permittivity, and pydefect 0.10.1 for the correction", "known_error": "Twenty donors' levels were 0.15 eV from measured ones on average, but the seven deeper than 0.1 eV were 0.4 off and the worst 1.4; formation energies were 0.5 eV off for Schottky and Frenkel pairs, nearly all in halides, and a like calculation of neutral oxygen vacancies was 0.8 eV off. All those tests but the oxygen vacancies' had VASP's energies for the supercells, and not our DFT code's. The cells weren't relaxed again in our DFT code, which would usually change the energies only slightly."}, "notes": ["Charges from +1 to −1 were calculated, in a supercell of 72 atoms whose images lie 10.0 Å apart. There, at one mean-value k-point, away from Γ, VASP relaxed eleven defect structures with PBEsol, and then, with r²SCAN, the best at each charge that the defect held. A relaxation stops, often at its first step in the second functional, once it is predicted to gain under 4 meV more in the first or 8 meV in the second, and that gain is counted. One that runs out of steps may have up to 50 meV left. The size correction (after Kumagai and Oba) uses a static permittivity of 9.4 to 19.2 by axis. Of two sites it is on the one that is lowest at a charge of +1, by 2.90 eV in PBEsol. Its other charges were started only there, and on another site its levels may differ.", "The remaining notes are on the crystal's structure and ground state.", "The gap of an oxide of Zn, Cd, In or tetravalent Sn in r²SCAN is often half the real one."], "caution": "Some of these results are doubtful; see the notes after them.", "values": {"host_band_gap_eV": 2.52, "stable_charges": [1, 0], "further_charges_may_be_stable": true, "transition_levels": [{"charges": "+1/0", "above_valence_band_eV": 2.5, "below_conduction_band_eV": 0.02, "kind": "shallow donor"}], "formation_energy_with_fermi_level_at_valence_band_top_eV": {"+1": -2.62, "0": -0.12}, "formation_energy_with_fermi_level_in_mid_gap_eV": -1.36, "growth_for_these_energies": {"favours_the_defect": "most", "chemical_potentials_from_elements_at_0_K_eV": {"Cl": -2.08, "O": -2.51}, "in_equilibrium_with": ["elemental Cd", "solid CdO from the Materials Project", "solid Cd₃O₂Cl₂ from the Materials Project"]}}, "structure": {"origin_choice": 2, "cell": {"a": 6.827, "c": 4.997}, "sites": [["Cd", "2c", 0.25, 0.25, 0.4647], ["Cd", "4d", 0, 0, 0], ["Si", "2b", 0.75, 0.25, 0.5], ["O", "2c", 0.25, 0.25, 0.8938], ["O", "8i", 0.25, 0.5607, 0.3008]], "relaxed_in": "r²SCAN", "starting_structure": "a calculated one from the Materials Project"}, "ground_state": {"method": "r²SCAN", "program": "our DFT code", "energy_above_hull_meV_per_atom": 1, "magnetic_order": "none"}, "notes_on_the_results": {"notes": ["Its formation energy is below zero at every Fermi level, so either the crystal takes up this defect in bulk, or a competing phase that would limit it isn't listed.", "Aligned by the mean electrostatic potential, HSE06's valence-band top lies 0.70 eV below r²SCAN's, and its conduction-band bottom 0.27 eV above r²SCAN's, whose gap is 1.54 eV with the supercell's settings. Unless it is said below, a deep level stays put while those edges move, so its depth changes by that edge's shift.", "The formation energies and levels are from single points in our DFT code with r²SCAN, at the same k-point, on the structures that VASP relaxed: the perfect cell's and the defect's at a charge of +1. The elements' energies are our DFT code's too, as the chemical potentials are. The structures, the spins, the orbitals that decide which states count and the band masses are VASP's. So are r²SCAN's own gap and band edges above.", "The level (+1/0) is shallow: no deeper state of its electron was found by a search that began in PBEsol, and a hydrogen-like model with a calculated band mass of 0.28 free-electron masses binds it by roughly 0.017 eV.", "At a charge of +1, it has 5 Cd at 2.44 to 2.77 Å, where O had 5 Cd at 2.14 to 2.47 Å.", "At a charge of −1 the extra electrons spread widely from each of the search's usual starting structures that settled in PBEsol, whose conduction band lies too low. So four distorted starting structures were relaxed again at a k-point where that band lies 1.10 eV higher. None gave a settled structure with those electrons localised in the gap. A DX centre isn't ruled out.", "Cl₂ and O₂ are taken as no richer than at 1000 K and 1 bar, and all else is at 0 K. The supercell's shape and volume were held, and the strain around this Cl reaches its images, so the formation energies may be too high or too low.", "Only the nearest neighbours are listed, so longer bonds may be left out. HSE06 often makes so wide a gap too narrow, by a few tenths of an eV or, in the widest, by over 2 eV, so levels may lie further from one edge or both than is given, and one just inside the true gap may be missed. The edges' error also passes into the formation energies of charged states, and of those with a shallow or localised carrier."]}, "run_times": {"this_property": ["Our DFT code, r²SCAN single point (18 atoms, 48 k-points): 8 s on 4 vCPUs (Intel Xeon 6975P-C).", "Our DFT code, HSE06 single point with band energies (18 atoms, 54 k-points, bands at 1 k-point): 34 s on 16 vCPUs (AMD EPYC).", "Our DFT code, r²SCAN single point with band energies (18 atoms, 108 k-points, bands at 4 k-points): 18 s on 4 vCPUs (AMD EPYC).", "Our DFT code, r²SCAN DFPT Γ-point phonons, permittivity and Born charges with their ground state (18 atoms, 72 k-points, further k-points of its own for the field's response): 83 s on 16 vCPUs (AMD EPYC).", "pydefect, finite-size charge corrections, 10 runs: 2 to 3 s each on 4 vCPUs (AMD EPYC), summing to 29 s.", "Our DFT code, r²SCAN single point, 2 runs (72 atoms, 1 k-point): 30 s (charged cell) and 34 s on 4 vCPUs (Intel Xeon).", "Its runs, timed or not, include those on the perfect crystal, and any on an element, but not those behind its hull of competing phases."]}}